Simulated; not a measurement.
{"formula": "Tl3PS4", "space_group": "Pnma", "property": "relaxed structure and ground state", "method": {"name": "PBE+D3", "program": "dft", "in_general": "The crystal is relaxed with density functional theory in a plane-wave PAW code, using PBE+D3, with spin. That is PBE, a GGA functional, with the D3(BJ) correction for dispersion forces. DFT starts from a learned potential's guess (PET-MAD or PET-OMat) where that lies near the starting structure, and from the starting structure too where the guess goes far. A few collinear magnetic orders are tried wherever a moment survives, and the relaxation keeps the starting symmetry unless such an order lowers it. All this is at 0 K, for perfectly ordered crystals, without zero-point energy, spin–orbit coupling or a Hubbard U.", "caveats": ["Spin–orbit coupling, which is left out, may narrow this gap. In our tests on 202 insulators with thallium, pooled over methods from PBE and r²SCAN to hybrids and G₀W₀, it took 0.15 eV off the gap in the median, and up to 1.0."]}, "caution": "Some of these results are doubtful; see the notes after them.", "values": {"volume_Å3_per_atom": 28.81, "density_g_per_cm3": 5.56, "formation_energy_eV_per_atom": -0.455, "band_gap_eV": 2.09, "least_direct_gap_eV": 2.09, "magnetic_order": "none"}, "structure": {"cell": {"a": 8.95, "b": 11.142, "c": 9.247}, "sites": [["Tl", "4c", 0.1296, 0.25, 0.1018], ["Tl", "8d", 0.0574, 0.5504, 0.3034], ["P", "4c", 0.2288, 0.25, 0.523], ["S", "4c", 0.0196, 0.25, 0.4308], ["S", "4c", 0.2004, 0.25, 0.7466], ["S", "8d", 0.1558, 0.5975, 0.966]], "relaxed_in": "PBE+D3", "starting_structure": "a measured one from the Crystallography Open Database", "before_relaxation": {"space_group": "Pnma", "cell": {"a": 8.733, "b": 10.849, "c": 8.959}, "sites": [["Tl", "4c", 0.1219, 0.25, 0.1115], ["Tl", "8d", 0.0551, 0.5488, 0.3029], ["P", "4c", 0.224, 0.25, 0.527], ["S", "4c", 0.011, 0.25, 0.438], ["S", "4c", 0.202, 0.25, 0.755], ["S", "8d", 0.16, 0.5964, 0.965]]}}, "measured": ["Measured at an unlisted temperature: a = 8.733 Å, b = 10.849 Å and c = 8.959 Å (Bulletin de la Societe Chimique de France, page 429, 1981; COD 1530880). The relaxed volume is 8.6% larger. In the measured cell, the relaxed fractional coordinates put every atom within 0.11 Å of its measured place."], "notes_on_the_results": {"notes": ["Relaxed Tl₃PS₄: space group Pnma, 32 atoms in the primitive cell, 28.81 Å³ per atom, 5.56 g/cm³", "Neighbours: Tl1 has 5 S at 3.13 to 3.50 Å [2 more S at 4.08 Å]. Tl2 has 7 S at 3.15 to 3.56 Å [1 more S at 4.21 Å]. P has 4 S (3 at 2.06 and 1 at 2.08 Å). S1 has 1 P at 2.06 Å and 6 Tl at 3.20 to 3.56 Å. S2 has 1 P at 2.08 Å and 5 Tl (2 at 3.15, 2 at 3.24 and 1 at 3.35 Å). S3 has 1 P at 2.06 Å and 4 Tl at 3.13 to 3.54 Å. The shortest Tl–P distance is 3.75 Å and Tl–Tl 3.89 Å.", "Formation energy: −0.455 eV per atom, from hcp Tl (space group P6_3/mmc), black P (space group Cmce; measured enthalpies usually start from red P or else from white P, which lies higher) and orthorhombic S₈ (space group Fddd).", "D3's coefficients for Tl aren't steady in this crystal. As its lengths go from 85% to 102%, their change moves D3's energy by 45 meV per atom, by the program s-dftd3. In our tests of HSE06+D3, crystals in which it moved by over 8 meV per atom typically came out 2% larger in volume than in r²SCAN+rVV10, and others 3% smaller. So this cell and its energy may be false.", "Magnetism: no moments survive from a start with parallel spins.", "Band gap (PBE+D3): 2.09 eV, direct, at Γ. Spin–orbit coupling, which is left out, may narrow this gap. In our tests on 202 insulators with thallium, pooled over methods from PBE and r²SCAN to hybrids and G₀W₀, it took 0.15 eV off the gap in the median, and up to 1.0."], "on_the_method": {"caveats": ["D3's coefficients for Tl aren't steady in this crystal. As its lengths go from 85% to 102%, their change moves D3's energy by 45 meV per atom, by the program s-dftd3. In our tests of HSE06+D3, crystals in which it moved by over 8 meV per atom typically came out 2% larger in volume than in r²SCAN+rVV10, and others 3% smaller. So this cell and its energy may be false.", "D3's coefficients change steeply with this crystal's size, which may have given it a false cell, energy, modulus or magnetic order."]}}, "run_times": {"this_calculation": ["The learned potential PET-MAD, first guess at the structure, which DFT may not use (32 atoms): 10 s on 4 vCPUs (Intel Xeon).", "PBE+D3 single point (32 atoms, 3×3×3 k-mesh, spin-polarised): 13 s on 16 vCPUs (AMD EPYC).", "PBE+D3 relaxation, 2 runs (32 atoms): 10 s (54 k-points, 2 steps) and 32 s (3×3×3 k-mesh, 19 steps) on 16 vCPUs (AMD EPYC).", "PBE+D3 single point with band energies (32 atoms, 18 k-points, bands at 47 k-points): 20 s on 16 vCPUs (AMD EPYC).", "PBE+D3 single point with band energies (32 atoms, 18 k-points, bands at 4 k-points): 18 s on 4 vCPUs (AMD EPYC).", "s-dftd3, D3 dispersion energies at several volumes (32 atoms): 1 s on 4 vCPUs (Intel Xeon).", "Together these used 22 vCPU-minutes."]}}